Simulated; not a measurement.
{"formula": "BiSc6Te5", "space_group": "C2/m", "property": "electric field gradients and quadrupole couplings", "method": {"name": "r²SCAN+rVV10", "program": "dft", "known_error": "In our tests on 74 crystals, 83 quadrupole couplings of various elements lay typically 10% from the measured ones, and within 25% four times in five, though small ones can be far off."}, "notes": ["The gradients are for atoms at rest. Vzz is the tensor's principal value of largest size. A coupling is the size of eQVzz/h, for the isotope's tabulated quadrupole moment Q (Stone, IAEA, INDC(NDS)-0833, 2021, and for Bi arXiv:2503.19488). A site's number counts its element's sites in the structure's order. The gradients are calculated with harder PAW data than usual, which can change the gradients at elements other than Bi by about a tenth.", "Spin–orbit coupling is left out, which can move the gradients at and beside Bi and Te. In our tests it moved some heavy elements' by next to nothing, and Bi's in Bi₂Se₃ by over half."], "caution": "Some of these results are doubtful; see the notes after them.", "values": {"sites": {"Bi": {"Vzz_1e21_V_per_m2": 0.91, "asymmetry": 0.07, "Vzz_axis": "towards a neighbouring Sc", "isotope": "209Bi", "quadrupole_coupling_size_MHz": 9.24, "highest_NQR_line_MHz": 1.54}, "Sc1": {"Vzz_1e21_V_per_m2": -0.77, "asymmetry": 0.02, "isotope": "45Sc", "quadrupole_coupling_size_MHz": 4.12, "highest_NQR_line_MHz": 0.882}, "Sc2": {"Vzz_1e21_V_per_m2": -0.78, "asymmetry": 0.11, "isotope": "45Sc", "quadrupole_coupling_size_MHz": 4.12, "highest_NQR_line_MHz": 0.882}, "Te1": {"Vzz_1e21_V_per_m2": -0.95, "asymmetry": 0.2}, "Te2": {"Vzz_1e21_V_per_m2": 0.97, "asymmetry": 0.16}, "Te3": {"Vzz_1e21_V_per_m2": -0.71, "asymmetry": 0.5}}}, "structure": {"cell": {"a": 7.199, "b": 12.472, "c": 7.206, "beta": 109.47}, "sites": [["Bi", "2a", 0, 0, 0], ["Sc", "4i", 0.2494, 0, 0.7465], ["Sc", "8j", 0.2486, 0.3336, 0.7471], ["Te", "2d", 0, 0.5, 0.5], ["Te", "4g", 0, 0.3331, 0], ["Te", "4h", 0, 0.1667, 0.5]], "relaxed_in": "r²SCAN+rVV10", "starting_structure": "a calculated one from the Alexandria database"}, "ground_state": {"method": "r²SCAN+rVV10", "program": "dft", "energy_above_hull_meV_per_atom": 63, "magnetic_order": "none"}, "notes_on_the_results": {"notes": ["At Bi, a coarser mesh of k-points changes the gradient by 23%.", "By Löwdin's projections, Bi's p orbital along the axis of Vzz holds 1.38 electrons, and the two across it 1.38 each on average. These counts move charge from anions to cations, so they compare only between sites with like neighbours, and to about 0.03 electron. In our tests an imbalance of under 0.2 electron followed the gradient poorly.", "At Sc1, Sc2, Te1, Te2 and Te3, a coarser mesh of k-points may change the gradient by up to a quarter, or by 0.04 × 10²¹ V/m² where it is small."]}, "run_times": {"this_property": ["r²SCAN+rVV10 single point with electric field gradients, 2 runs (12 atoms, 800 eV cutoff): 49 s (288 k-points) and 72 s (600 k-points) on 16 vCPUs (AMD EPYC).", "r²SCAN+rVV10 single point (12 atoms, 288 k-points): 24 s on 16 vCPUs (AMD EPYC).", "Together these used 39 vCPU-minutes."]}}